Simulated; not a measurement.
{"formula": "Li2MgHgF8", "space_group": "Cmmm", "property": "magnetic ground state among collinear orders", "method": {"name": "r²SCAN", "program": "dft", "known_error": "On insulators without a U in our tests, it told rightly whether a magnet has a net moment or is an antiferromagnet in 124 of 135, missed measured ordered moments by 0.4 μB on average, and gave an order to 9 of 22 that really have none. Its competing phases and elements may have used any of our builds. Put on one zero, their energies agreed within 0.13 meV per atom in nine of ten, but about one magnetic run in fifty ended in another state."}, "notes": ["The moments are spins alone, and a site's is that within a sphere whose radius is about 0.4 of its atom's shortest bond.", "A label such as F2 counts that element's sites, in the structure's order.", "The values with spin–orbit coupling rest on a further run, with no atom moved and the spins started along c. All the others leave it out."], "caution": "Some of these results are doubtful; see the notes after them.", "values": {"magnetic_order": "antiferromagnetic", "kind_of_order_is_decided_in_this_method": true, "net_moment_μB_per_formula_unit": 0.0, "site_moments_μB": {"Hg": [0.52, -0.52], "F2": [0.2, -0.2], "F3": [0.21, -0.21]}, "with_spin_orbit": {"sizes_of_spin_moments_μB": {"Hg": 0.52, "F": {"from": 0.0, "to": 0.21}}}, "without_it_on_the_same_k_points": {"sizes_of_spin_moments_μB": {"Hg": 0.52, "F": {"from": 0.0, "to": 0.21}}}, "list_of_orders": [{"order": "the ground state's order (spins opposed in half of the Hg–Hg pairs at 4.66 Å and none at 6.38 Å)", "energy_meV_per_magnetic_atom": -32}, {"order": "spins opposed in half of the Hg–Hg pairs at 4.66 Å and all at 6.38 Å", "energy_meV_per_magnetic_atom": -29}, {"order": "parallel spins", "energy_meV_per_magnetic_atom": 0}, {"order": "spins opposed in all of the Hg–Hg pairs at 4.66 Å and none at 6.38 Å", "energy_meV_per_magnetic_atom": 2.4}]}, "structure": {"cell": {"a": 6.482, "b": 6.695, "c": 6.379}, "sites": [["Li", "4k", 0, 0, 0.2175], ["Mg", "2b", 0.5, 0, 0], ["Hg", "2c", 0.5, 0, 0.5], ["F", "4g", 0.2035, 0, 0], ["F", "4h", 0.1829, 0, 0.5], ["F", "8n", 0, 0.303, 0.2419]], "relaxed_in": "r²SCAN", "starting_structure": "a calculated one from the Alexandria database"}, "ground_state": {"method": "r²SCAN", "program": "dft", "energy_above_hull_meV_per_atom": 71}, "notes_on_the_results": {"notes": ["By their coarse meshes of k-points, the list's energies can be several meV off.", "Spins are opposed in half of the Hg–Hg pairs at 4.66 Å and in none at 6.38 Å. The spins form alternating (110) layers, 4.7 Å apart.", "This is the lowest state found from seven collinear starts. The list's distances and energies, per Hg, are from rougher runs with fewer k-points, on the structure relaxed from parallel spins. With the two compared states relaxed and with the full k-points, this state lies 35 meV per Hg below parallel spins. The list leaves out further states, from +4.8 up.", "In r²SCAN, a gap as narrow as this crystal's is often half the real one, or less."]}}